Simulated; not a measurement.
{"formula": "HfO2", "space_group": "P2_1/c", "property": "a dopant's or impurity's charge states, levels and formation energy", "of": {"defect": "Cu on Hf's site"}, "series": ["Guests on Hf's site in HfO2 (P2_1/c)", "Cu on Hf's site in different crystals"], "results": {"r²SCAN": {"method": {"name": "r²SCAN supercell at one k-point, searched from several starting structures in PBEsol, with more supplied afterwards, corrected for its size, and set against HSE06's band edges, with the energies of the states that are stable or nearly so from a larger supercell of 144 atoms", "program": "VASP 6.6.1 for the supercells and the alignment of the band edges, and our DFT code for the host's permittivities, gap in HSE06 and competing phases, with our own scripts for the search, the relaxations and the size correction", "known_error": "As it's run here, against 45 measured levels of 3d metals on a site (19 in Si or Ge), this method was 0.21 eV off on average, or 17% of the gap (101% at worst), and mostly too high, where guessing mid-gap is 24% off. Any that it didn't find in the gap (8) count as at its edge. That missed our pass mark, since it often mistook the change from one guest to another. As it's run here, 30 levels of 3d metals were 0.19 eV from measured ones on average, or 22% of their mean depth, and mostly too high. Any that it didn't find in the gap (1) count as at its edge. The tests of the method as it's run here weren't blind: the calculation, and our rules for which values count, were refined after results on those cases had been seen, though nothing was fitted to them. With earlier builds and no larger supercell, a blind test passed our mark on 28 levels of Ti to Cu, nearly all in tetrahedral semiconductors, whose depths were 0.18 eV from measured ones on average (21% of the mean depth), though both in gaps of over 3.5 eV were 0.8 eV too high. Formation energies were checked only for 8 interstitial 3d metals in Si, and were 0.43 eV (16%) from measured ones on average, and mostly too low.", "formation_energies": "They are VASP's, all lowered by 0.20 eV, which is our DFT code's difference from it on single points at a charge of −2, each with its own elements. That is because VASP's PAW files here are lighter. At a charge of +2 the shifted energy still lies about 0.26 eV above our DFT code's."}, "values": {"host_band_gap_in_HSE06_eV": 5.68, "stable_charges": [1, -1, -2, -3], "further_charges_may_be_stable": true, "transition_levels": [{"charges": "+1/-1", "above_valence_band_eV": 1.06, "below_conduction_band_eV": 4.62}, {"charges": "-1/-2", "above_valence_band_eV": 1.91, "below_conduction_band_eV": 3.78}, {"charges": "-2/-3", "above_valence_band_eV": 4.06, "below_conduction_band_eV": 1.62}], "formation_energy_with_fermi_level_at_valence_band_top_eV": {"+1": 2.41, "0": 3.53, "-1": 4.53, "-2": 6.44, "-3": 10.5}, "formation_energy_with_fermi_level_in_mid_gap_eV": 0.75, "growth_for_these_energies": {"favours_the_defect": "most", "chemical_potentials_from_elements_at_0_K_eV": {"Cu": -0.47, "Hf": -9.21}, "in_equilibrium_with": ["O₂ gas at 1000 K and 1 bar", "solid CuO from the Materials Project"]}, "unpaired_electrons": {"+1": 0, "-1": null, "-2": 1, "-3": 0}, "capture_of_a_carrier": {"charge_before": -1, "captures": "electron", "zero_phonon_line_eV": 3.78, "relaxation_energy_eV": 0.98, "mean_phonon_energy_meV": null, "huang_rhys_factor": null, "classical_barrier_to_nonradiative_capture_eV": null, "emission_peak_if_radiative_eV": 2.79, "emission_width_at_300_K_eV": null}}, "bader_charges": {"method": "Bader's partition of r²SCAN's density in our DFT code, on VASP's structures and spins, in units of e. They are usually much smaller than formal charges.", "by_the_cell's_charge": {"+2": {"guest": 1.35, "atom_that_it_replaces": 2.73, "nearest_neighbours": [{"element": "O", "count": 5, "mean_charge": -1.03, "in_the_perfect_crystal": -1.38}]}, "+1": {"guest": 1.34, "atom_that_it_replaces": 2.73, "nearest_neighbours": [{"element": "O", "count": 4, "mean_charge": -1.21, "in_the_perfect_crystal": -1.36}]}, "−1": {"guest": 1.45, "atom_that_it_replaces": 2.73, "nearest_neighbours": [{"element": "O", "count": 6, "mean_charge": -1.27, "in_the_perfect_crystal": -1.36}]}, "−2": {"guest": 1.21, "atom_that_it_replaces": 2.73, "nearest_neighbours": [{"element": "O", "count": 4, "mean_charge": -1.31, "in_the_perfect_crystal": -1.36}]}, "−3": {"guest": 0.77, "atom_that_it_replaces": 2.73, "nearest_neighbours": [{"element": "O", "count": 3, "mean_charge": -1.32, "in_the_perfect_crystal": -1.36}]}}}, "second_code": {"method": "Our DFT code repeated the stable states in r²SCAN as single points on VASP's structures and spins, with its own PAW files and its own energies of the elements. It then searched each for a lower electronic state, with the spin free and the atoms held. The structures, the band edges, any change in a larger supercell and any hydrogen-like estimate are taken from the first calculation, so those aren't checked.", "levels_above_valence_band": {"(+1/−1)": {"VASP_eV": 1.06, "dft_eV": 1.1, "difference_as_percent_of_the_gap": 0.7}, "(−1/−2)": {"VASP_eV": 1.91, "dft_eV": 2.0, "difference_as_percent_of_the_gap": 1.7}, "(−2/−3)": {"VASP_eV": 4.06, "dft_eV": 4.19, "difference_as_percent_of_the_gap": 2.2}}, "formation_energy_from_the_elements_in_mid_gap": {"VASP_eV": 9.7, "dft_eV": 9.49, "difference_as_percent": -2.1}, "search_by_charge": {"+2": "It found no state more than 0.05 eV lower.", "+1": "It found no state more than 0.05 eV lower.", "−1": "It found no state more than 0.05 eV lower.", "−2": "It found no state more than 0.05 eV lower.", "−3": "It found no state more than 0.05 eV lower."}}, "g0w0": {"method": "Our DFT code ran G₀W₀ from r²SCAN, without spin–orbit coupling, on the host's own cell, with a k-mesh of 3×3×3, and on the defect's closed shells, with the supercell's 72 sites and one k-point. A closed shell's quasiparticle gives the level with the atoms held, and our own code corrects that for the cell's size, taking its charge as a point. VASP's energy of the relaxation that follows is added where an electron leaves, and subtracted where one arrives. A level that takes several electrons at once is the mean of its steps. These levels weren't converged in the cell's size or checked against measurements, and a d or f level can depend strongly on the functional from which G₀W₀ starts.", "host's_gap_eV": 6.11, "levels": {"(−2/−3)": {"r²SCAN's_level_as_percent_of_HSE06's_gap": 71, "G₀W₀'s_level_above_its_valence_band_eV": 4.86, "as_percent_of_its_gap": 80, "steps": [{"from_charge": -3, "to_charge": -2, "G₀W₀'s_level_with_the_atoms_held_eV": 3.71, "r²SCAN's_relaxation_energy_eV": 1.1, "change_in_a_larger_supercell_eV": 0.04}]}}}}, "HSE06": {"method": {"name": "HSE06 supercell at one k-point, with the atoms relaxed from where r²SCAN left them after a search in PBEsol, and also from where the other hybrid did, and from the structures that were supplied afterwards, and corrected for its size, with r²SCAN's changes of energy in a larger supercell of 144 atoms", "program": "Our DFT code, after the semilocal runs in VASP 6.6.1, with our own scripts for the search, the relaxations and the size correction", "known_error": "As it's run here, against 45 measured levels of 3d metals on a site (19 in Si or Ge), this method was 0.18 eV off on average, or 16% of the gap (101% at worst), where guessing mid-gap is 24% off. Any that it didn't find in the gap (7) count as at its edge. That missed our pass mark, since it often mistook the change from one guest to another. As it's run here, 30 levels of 3d metals were 0.18 eV from measured ones on average, or 21% of their mean depth. Any that it didn't find in the gap (5) count as at its edge. The tests of the method as it's run here weren't blind: the calculation, and our rules for which values count, were refined after results on those cases had been seen, though nothing was fitted to them."}, "values": {"host_band_gap_eV": 5.72, "stable_charges": [1, -1, -2, -3], "further_charges_may_be_stable": true, "transition_levels": [{"charges": "+1/-1", "above_valence_band_eV": 1.26, "below_conduction_band_eV": 4.46}, {"charges": "-1/-2", "above_valence_band_eV": 1.51, "below_conduction_band_eV": 4.21}, {"charges": "-2/-3", "above_valence_band_eV": 4.41, "below_conduction_band_eV": 1.32}], "capture_of_a_carrier": {"charge_before": -1, "captures": "electron", "zero_phonon_line_eV": 4.21, "relaxation_energy_eV": 1.11, "mean_phonon_energy_meV": null, "huang_rhys_factor": null, "classical_barrier_to_nonradiative_capture_eV": null, "emission_peak_if_radiative_eV": 3.11, "emission_width_at_300_K_eV": null}}}, "DD-RSH-CAM": {"method": {"name": "DD-RSH-CAM supercell at one k-point, with the atoms relaxed from where r²SCAN left them after a search in PBEsol, and also from where the other hybrid did, and from the structures that were supplied afterwards, and corrected for its size, with r²SCAN's changes of energy in a larger supercell of 144 atoms", "program": "Our DFT code, after the semilocal runs in VASP 6.6.1, with our own scripts for the search, the relaxations and the size correction", "known_error": "As it's run here, against 42 measured levels of 3d metals on a site (19 in Si or Ge), this method was 0.23 eV off on average, or 19% of the gap (89% at worst), where guessing mid-gap is 24% off. Any that it didn't find in the gap (7) count as at its edge. That missed our pass mark, since it often mistook the change from one guest to another. It gave no value for 3 more. As it's run here, 27 levels of 3d metals were 0.44 eV from measured ones on average, or 51% of their mean depth. We count that as a miss. Any that it didn't find in the gap (7) count as at its edge. It gave no value for 3 more, which may be the harder ones. The tests of the method as it's run here weren't blind: the calculation, and our rules for which values count, were refined after results on those cases had been seen, though nothing was fitted to them."}, "values": {"host_band_gap_eV": 6.84, "stable_charges": [1, -2, -3], "further_charges_may_be_stable": true, "transition_levels": [{"charges": "+1/-2", "above_valence_band_eV": 2.04, "below_conduction_band_eV": 4.8}, {"charges": "-2/-3", "above_valence_band_eV": 5.88, "below_conduction_band_eV": 0.96}]}}}, "agreement": "The functionals r²SCAN, HSE06 and DD-RSH-CAM agree that this defect can turn positive (a donor level) or negative (an acceptor level), but not on its charges: in r²SCAN and HSE06 it is stable at a charge of +1, −1, −2 and −3; in DD-RSH-CAM at +1, −2 and −3. A level counts here however deep it is, and needn't dope the crystal. Further charges may be stable in each. Of the levels that can be compared, (−2/−3) differs most: r²SCAN, HSE06 and DD-RSH-CAM put it 71%, 77% and 86% of the way up their gaps, and differ by 15% of the gap. These results aren't independent: they share the structures that were supplied, the hybrids otherwise start from r²SCAN's structures and spins, or from each other's, and try no other charge, and r²SCAN takes HSE06's band edges. At a charge of +1 and −3 the two hybrids ended in different structures. Each tried the other's only where its notes say so, and no value of r²SCAN's comes from either. At a charge of +1 their spins differ, with a net moment of 0 μB in r²SCAN, 0 μB in HSE06 and 2 μB in DD-RSH-CAM.", "formation_energy_from_the_elements_in_mid_gap": {"about": "The guest comes from its element at 0 K, and any atom that it replaces returns to its own, so no compound limits their chemical potentials. The Fermi level is in the middle of HSE06's gap, and each method has its own lowest charge there. The elements have r²SCAN's structures and magnetic orders in each method, but for weak moments and moves worth under 0.05 eV, and any change that r²SCAN found in a larger supercell is added in each, unless the notes on HSE06 say otherwise. Unless it's noted otherwise, the r²SCAN and rev-vdW-DF2 values are VASP's, shifted by our DFT code's difference from it on single points in r²SCAN. The HSE06 value comes from the same code and supercells as its levels, with no dispersion forces. The rev-vdW-DF2 value comes from single points in VASP on r²SCAN's structures and spins, at each charge within 0.5 eV of the lowest in r²SCAN. HSE06's and rev-vdW-DF2's formation energies haven't been checked against measurements. HSE06's value rests on elemental Hf, and a hybrid is poorly suited to a metal with partly filled d bands. The shift of VASP's values is 0.20 eV downwards.", "r²SCAN": {"program": "VASP, shifted towards our DFT code", "charge": -2, "energy_eV": 9.49}, "HSE06": {"program": "our DFT code", "charge": -2, "energy_eV": 9.28, "by_charge_with_fermi_level_at_valence_band_top_eV": {"+1": 10.96, "−1": 13.49, "−2": 15.0, "−3": 19.41}}, "rev-vdW-DF2": {"program": "VASP, shifted towards our DFT code", "charge": -2, "energy_eV": 9.27}, "agreement": {"on_the_sign": "they agree", "spread_eV": 0.22, "spread_as_percent_of_the_mean_size": 2}}, "explaining_quantities": {"about": "These are for the first supercell, and the charges that came out stable, except those whose energy is only an estimate. Each functional relaxes from the last one's structure, and stops once it's predicted to gain under 8 meV more (16 in r²SCAN, after its first step), so distances may be a few hundredths of an Å off its own minimum, or still the last one's. One k-point can split bonds that should be equal, by as much as 6% for a soft centre in a narrow gap, and so a splitting of that size doesn't show a real distortion. A guest's move off its site may be false too. Orbitals are Kohn–Sham ones at the supercell's one k-point, which misses the band edges, and count from that functional's own valence-band top with no correction for the cell's charge, so they aren't transition levels. The nearest atoms needn't all be bonded.", "host_band_edges_on_r²SCAN's_structure_with_the_mean_potentials_aligned": {"r²SCAN": {"valence_band_top_eV": 0.0, "conduction_band_bottom_eV": 4.55}, "HSE06": {"valence_band_top_eV": -0.7, "conduction_band_bottom_eV": 4.98}}, "host_static_permittivity_in_r²SCAN_principal_values": [14.6, 18.2, 20.1], "r²SCAN": {"moments_and_shares": "within VASP's atomic spheres", "nearest_atoms_of_the_replaced_atom_Å": {"O": [2.04, 2.05, 2.13, 2.14, 2.16, 2.24, 2.25]}, "by_charge": {"+2": {"is_settled": false, "nearest_atoms_Å": {"O": [1.84, 1.85, 1.91, 1.92, 2.17, 2.76, 2.79]}, "guest_off_its_site_Å": 0.9, "largest_move_of_a_host_atom_Å": 1.41, "the_cell's_moment_μB": 1, "moment_on_the_guest_μB": -0.02, "highest_filled_orbital": {"eV": 0.3, "percent_on_the_guest": 19}, "lowest_empty_orbital": {"eV": 0.92, "percent_on_the_guest": 45}}, "+1": {"no_atom_moved_in_this_functional": true, "nearest_atoms_Å": {"O": [1.82, 1.87, 1.88, 1.92, 2.94, 2.95], "Hf": [2.98]}, "guest_off_its_site_Å": 0.76, "largest_move_of_a_host_atom_Å": 0.97, "the_cell's_moment_μB": 0, "highest_filled_orbital": {"eV": -0.02, "percent_on_the_guest": 4}, "lowest_empty_orbital": {"eV": 1.19, "percent_on_the_guest": 47}}, "-1": {"is_settled": false, "no_atom_moved_in_this_functional": true, "nearest_atoms_Å": {"O": [1.94, 1.99, 2.06, 2.13, 2.17, 2.25, 2.77]}, "guest_off_its_site_Å": 0.26, "largest_move_of_a_host_atom_Å": 0.27, "the_cell's_moment_μB": 2, "moment_on_the_guest_μB": 0.91, "highest_filled_orbital": {"eV": 0.01, "percent_on_the_guest": 0}, "lowest_empty_orbital": {"eV": 1.04, "percent_on_the_guest": 52}}, "-2": {"no_atom_moved_in_this_functional": true, "nearest_atoms_Å": {"O": [1.9, 1.93, 1.94, 2.12, 2.83, 2.9, 2.99]}, "guest_off_its_site_Å": 0.7, "largest_move_of_a_host_atom_Å": 0.25, "the_cell's_moment_μB": 1, "moment_on_the_guest_μB": 0.65, "highest_filled_orbital": {"eV": 0.62, "percent_on_the_guest": 40}, "lowest_empty_orbital": {"eV": 2.5, "percent_on_the_guest": 68}}, "-3": {"nearest_atoms_Å": {"O": [1.92, 1.95, 1.96, 2.54, 2.89, 2.98], "Hf": [2.96]}, "guest_off_its_site_Å": 0.94, "largest_move_of_a_host_atom_Å": 0.29, "the_cell's_moment_μB": 0, "highest_filled_orbital": {"eV": 3.0, "percent_on_the_guest": 80}, "lowest_empty_orbital": {"eV": 4.87, "percent_on_the_guest": 1}}}}, "HSE06": {"moments_and_shares": "Hirshfeld's and Voronoi's, in our DFT code", "nearest_atoms_of_the_replaced_atom_Å": {"O": [2.04, 2.05, 2.13, 2.14, 2.16, 2.24, 2.25]}, "by_charge": {"+2": {"is_settled": false, "nearest_atoms_Å": {"O": [1.81, 1.82, 1.85, 1.88, 2.22, 2.76, 2.77]}, "guest_off_its_site_Å": 0.91, "largest_move_of_a_host_atom_Å": 1.4, "the_cell's_moment_μB": 1, "moment_on_the_guest_μB": 0.01, "highest_filled_orbital": {"eV": 0.12, "percent_on_the_guest": 6}, "lowest_empty_orbital": {"eV": 2.39, "percent_on_the_guest": 46}}, "+1": {"nearest_atoms_Å": {"O": [1.79, 1.85, 1.85, 1.88, 2.92, 2.95], "Hf": [2.97]}, "guest_off_its_site_Å": 0.77, "largest_move_of_a_host_atom_Å": 0.99, "the_cell's_moment_μB": 0, "highest_filled_orbital": {"eV": -0.03, "percent_on_the_guest": 1}, "lowest_empty_orbital": {"eV": 2.64, "percent_on_the_guest": 45}}, "-1": {"nearest_atoms_Å": {"O": [1.92, 1.96, 2.04, 2.12, 2.15, 2.24, 2.76]}, "guest_off_its_site_Å": 0.26, "largest_move_of_a_host_atom_Å": 0.26, "the_cell's_moment_μB": 2, "moment_on_the_guest_μB": 1.04, "highest_filled_orbital": {"eV": 0.02, "percent_on_the_guest": 0}, "lowest_empty_orbital": {"eV": 2.39, "percent_on_the_guest": 50}}, "-2": {"nearest_atoms_Å": {"O": [1.89, 1.92, 1.94, 2.11, 2.8, 2.87, 2.97]}, "guest_off_its_site_Å": 0.67, "largest_move_of_a_host_atom_Å": 0.24, "the_cell's_moment_μB": 1, "moment_on_the_guest_μB": 0.74, "highest_filled_orbital": {"eV": 0.26, "percent_on_the_guest": 20}, "lowest_empty_orbital": {"eV": 4.55, "percent_on_the_guest": 69}}, "-3": {"nearest_atoms_Å": {"O": [1.93, 1.95, 1.97, 2.53, 2.91, 2.97], "Hf": [2.98]}, "guest_off_its_site_Å": 0.91, "largest_move_of_a_host_atom_Å": 0.28, "the_cell's_moment_μB": 0, "highest_filled_orbital": {"eV": 2.83, "percent_on_the_guest": 72}, "lowest_empty_orbital": {"eV": 6.04, "percent_on_the_guest": 0}}}}, "DD-RSH-CAM": {"moments_and_shares": "Hirshfeld's and Voronoi's, in our DFT code", "nearest_atoms_of_the_replaced_atom_Å": {"O": [2.05, 2.05, 2.13, 2.14, 2.15, 2.24, 2.25]}, "by_charge": {"+3": {"is_settled": false, "nearest_atoms_Å": {"O": [1.75, 1.79, 1.82, 1.86, 2.38, 2.92], "Hf": [2.87]}, "guest_off_its_site_Å": 0.9, "largest_move_of_a_host_atom_Å": 1.58, "the_cell's_moment_μB": 0, "highest_filled_orbital": {"eV": -0.09, "percent_on_the_guest": 0}, "lowest_empty_orbital": {"eV": 4.38, "percent_on_the_guest": 50}}, "+1": {"nearest_atoms_Å": {"O": [1.94, 1.95, 2.0, 2.01, 2.14, 2.68, 2.69]}, "guest_off_its_site_Å": 0.76, "largest_move_of_a_host_atom_Å": 1.39, "the_cell's_moment_μB": 2, "moment_on_the_guest_μB": 0.86, "highest_filled_orbital": {"eV": 0.02, "percent_on_the_guest": 2}, "lowest_empty_orbital": {"eV": 4.66, "percent_on_the_guest": 1}}, "-2": {"nearest_atoms_Å": {"O": [1.9, 1.93, 1.96, 2.12, 2.75, 2.85, 2.92]}, "guest_off_its_site_Å": 0.63, "largest_move_of_a_host_atom_Å": 0.23, "the_cell's_moment_μB": 1, "moment_on_the_guest_μB": 0.86, "highest_filled_orbital": {"eV": 0.05, "percent_on_the_guest": 1}, "lowest_empty_orbital": {"eV": 7.14, "percent_on_the_guest": 0}}, "-3": {"nearest_atoms_Å": {"O": [2.06, 2.11, 2.17, 2.45, 2.48, 2.52, 2.62]}, "guest_off_its_site_Å": 0.26, "largest_move_of_a_host_atom_Å": 0.22, "the_cell's_moment_μB": 0, "highest_filled_orbital": {"eV": 2.34, "percent_on_the_guest": 75}, "lowest_empty_orbital": {"eV": 7.16, "percent_on_the_guest": 0}}}}}, "structure": {"host": {"relaxed_in": "r²SCAN", "relaxed_by": "our DFT code", "cell": {"a": 5.113, "b": 5.182, "c": 5.295, "beta": 99.47}, "sites": [["Hf", "4e", 0.2237, 0.0419, 0.2917], ["O", "4e", 0.052, 0.7423, 0.5215], ["O", "4e", 0.4299, 0.1661, 0.6561]], "starting_structure": "a measured one from the Crystallography Open Database"}, "defect_in_r²SCAN": {"supercell_vectors_Å": [[5.978, -5.182, -5.23], [5.978, 5.182, -5.23], [3.385, 0.0, 10.441]], "the_16_nearest_atoms_from_the_guest_by_charge_Å": {"+2, not settled": [["O", 0.12, -1.33, -1.26], ["O", -0.75, 1.26, 1.12], ["O", -0.28, 1.2, -1.46], ["O", -0.27, -1.39, 1.31], ["O", 2.15, 0.31, -0.14], ["O", 2.2, 1.58, -0.52], ["O", -2.58, -0.95, 0.48], ["O", 1.63, 0.81, 2.18], ["Hf", -1.41, -2.49, -0.28], ["Hf", -1.83, -0.3, 2.34], ["Hf", -0.95, -0.28, -2.92], ["Hf", -1.39, 2.8, -0.28], ["O", -2.11, -1.79, -2.18], ["O", -3.08, 1.66, -0.59], ["Hf", 0.51, 2.32, 2.73], ["Hf", 1.26, 2.34, -2.49]], "+1": [["O", 0.83, 1.62, 0.09], ["O", -0.92, -1.46, -0.72], ["O", 1.36, -0.87, 0.97], ["O", -1.32, 1.01, -0.96], ["O", -1.92, 1.27, 1.82], ["O", -1.48, -1.6, 1.99], ["Hf", 0.17, 2.26, -1.93], ["O", 1.31, 0.71, -2.62], ["O", 1.85, -1.87, -1.59], ["Hf", -2.07, -0.41, -2.41], ["Hf", -2.48, -2.5, 0.33], ["Hf", 0.14, -3.0, -1.93], ["Hf", 2.53, -2.52, 0.29], ["Hf", -2.48, 2.6, 0.3], ["O", 0.31, 0.63, 3.55], ["Hf", 2.18, -0.4, 2.91]], "-1, not settled": [["O", 1.67, -0.99, 0.08], ["O", 0.67, 0.74, 1.72], ["O", 0.99, 1.56, -0.92], ["O", -1.17, -1.48, 0.99], ["O", -1.66, 1.17, 0.76], ["O", -0.77, -1.33, -1.65], ["O", -1.39, 1.27, -2.03], ["Hf", 2.38, -0.36, 1.95], ["Hf", -0.55, 2.23, 2.37], ["Hf", -2.75, -0.35, 1.95], ["Hf", -2.29, -2.45, -0.67], ["O", 1.18, -1.86, 2.68], ["Hf", -2.28, 2.62, -0.67], ["Hf", 0.3, 2.19, -2.81], ["O", -3.52, -1.02, 0.09], ["O", 3.45, 1.2, 0.74]], "-2": [["O", 0.88, 1.68, -0.1], ["O", 1.47, -0.93, 0.83], ["O", -0.98, -1.45, -0.84], ["O", -1.45, 1.13, -1.06], ["O", 0.43, 0.76, 2.69], ["O", -1.53, -1.6, 1.89], ["O", -2.07, 1.31, 1.73], ["Hf", 0.15, 2.25, -1.98], ["O", 1.31, 0.72, -2.72], ["O", 1.85, -1.88, -1.74], ["Hf", -2.09, -0.35, -2.43], ["Hf", 2.05, -0.31, 2.74], ["Hf", -2.51, -2.48, 0.21], ["Hf", 0.12, -2.95, -1.99], ["Hf", 2.58, -2.49, 0.18], ["Hf", -2.48, 2.61, 0.22]], "-3": [["O", 0.65, 1.81, 0.02], ["O", -1.22, -1.31, -0.76], ["O", 1.35, -0.93, 1.08], ["O", -1.83, 1.42, -1.05], ["O", 1.66, -1.75, -1.6], ["Hf", -0.07, 2.34, -1.82], ["O", 1.14, 0.87, -2.61], ["O", 0.26, 0.89, 2.84], ["O", -1.73, -1.47, 2.02], ["Hf", -2.28, -0.19, -2.27], ["O", -2.27, 1.44, 1.87], ["Hf", -0.09, -2.8, -1.86], ["Hf", 2.41, -2.39, 0.32], ["Hf", 1.86, -0.21, 2.88], ["O", 0.66, -3.45, 0.03], ["Hf", -2.7, -2.33, 0.33]]}}}, "notes": {"on all the methods": ["Charges from +3 to −3 were calculated, in a supercell of 72 atoms whose images lie 9.5 Å apart. There, at one mean-value k-point, away from Γ, VASP relaxed 169 defect structures with PBEsol, and then, with r²SCAN, the best at each charge that the defect held. A relaxation stops, often at its first step in the second functional, once it is predicted to gain under 4 meV more in the first or 8 meV in the second (16 after its first step), and that gain is counted. One that runs out of steps may have up to 50 meV left. The size correction (after Kumagai and Oba) uses a static permittivity of 15 to 20 by axis. Of the structures in PBEsol, 68 began from random distortions, at charges of +3, +2, +1, 0, −1, −2 and −3, and 19 of these came to no usable end. Where PBEsol left other forms near the best there, the lowest few were relaxed in r²SCAN too. Last, 15 in PBEsol began from the best structure of a nearby charge. That stage found no clearly lower state that is counted. Since the first supercell's size can decide between close structures, one more of them, at a charge of −3, was relaxed in r²SCAN in a larger one too. No clearly lower state came of that. After all that, five more structures were supplied, since other runs of ours suggested a lower state or a further stable charge. At +1 and 0 there were two from a separate search of ours for the same defect, in r²SCAN and HSE06, whose moves of the atoms were copied from a wider supercell. At +1 there was one that we had relaxed from the same defect's structure in a like crystal. At +2 and 0 there were two that we had relaxed from the structure that was supplied at the next charge. Each was relaxed in r²SCAN in the first supercell and, if it was sound there, in the larger one, which decides. That lowered r²SCAN's own state by 0.35 eV at +2, 0.56 eV at +1 and 0.26 eV at 0.", "Only the nearest neighbours are listed, so longer bonds may be left out.", "Every value leaves out spin–orbit coupling, which in r²SCAN hardly changes the host's gap.", "The host was relaxed with its symmetry kept. On a coarser k-mesh that both codes took, VASP's gap with the supercell's PAW files differs from our DFT code's in HSE06 by −0.087 eV (−1.5%), and in DD-RSH-CAM by −0.165 eV (−2.4%). The conduction-band bottom is set by our DFT code's gap, so depths below it from VASP's cells would change by as much against VASP's own.", "DD-RSH-CAM's share of exact exchange comes from the electronic permittivity in r²SCAN, and wasn't made self-consistent. Fitted to the screening in the random-phase approximation on r²SCAN's bands, its inverse range is 1.51 Å⁻¹.", "The search can still miss a lower structure. In 91 settled defects of a random sample, twelve further random starting structures at each charge that they held lowered the least energy at some Fermi level by over 0.1 eV in 11, in r²SCAN's first supercell. The median of those falls was 0.4 eV (17% of the gap), and the largest 1.9 eV. Counting unstable charges too, 27 of 424 states fell by over 0.1 eV. This record's values include no such further random structures.", "To scale any error here, 0.1 eV is 1.8% of this crystal's gap in HSE06. The tests and other runs of ours that the methods' notes cite mostly used earlier builds of the programs."], "on r²SCAN": ["Aligned by the mean electrostatic potential, HSE06's valence-band top lies 0.70 eV below r²SCAN's, and its conduction-band bottom 0.43 eV above r²SCAN's, whose gap is 4.55 eV with the supercell's settings. Unless it is said below, a deep level stays put while those edges move, so its depth changes by that edge's shift.", "With r²SCAN, VASP also relaxed the states that are stable or nearly so in a larger supercell, of 144 atoms whose images lie 12.4 Å apart, and corrected them likewise. That changed their energies by +0.24 eV at +3, +0.05 eV at +2, +0.05 eV at +1, +0.01 eV at 0, +0.03 eV at −1, +0.03 eV at −2 and +0.07 eV at −3. The results include those changes, while the structures and the relaxation that follows a capture are the first cell's. Any other charge takes the change of the nearest one that was repeated. Counting from the valence-band top, the first cell alone gave (+2/+1) at 0.37 eV; (+1/−1) at 1.07 eV; (−1/−2) at 1.91 eV; (−2/−3) at 4.02 eV. Not all of that is settled.", "The level (+1/−1) takes more than one electron at once, but there the charge 0 lies 0.06 eV higher, so near that a negative U isn't shown.", "At a charge of −3, it has 3 O at 1.92 to 1.96 Å, where Hf had 7 O at 2.04 to 2.25 Å (of which 4 O are now 2.54 to 3.28 Å away), and lies 0.9 Å off the site. At a charge of −2, with one unpaired electron and 66% of the atoms' spin on one Cu, it has 4 O at 1.90 to 2.12 Å, where Hf had 7 O at 2.04 to 2.25 Å (of which 3 O are now 2.83 to 2.99 Å away), and lies 0.7 Å off the site. At a charge of −1, with two unpaired electrons and 47% of the atoms' spin on one Cu, it has 6 O at 1.94 to 2.25 Å, where Hf had 7 O at 2.04 to 2.25 Å (of which 1 O is now 2.77 Å away), and lies 0.3 Å off the site. At a charge of +1, it has 4 O at 1.82 to 1.92 Å, where Hf had 7 O at 2.04 to 2.25 Å (of which 3 O are now 2.94 to 3.62 Å away), and lies 0.8 Å off the site, and one O atom has moved 1.0 Å away from the defect's site, and two O have formed a bond of 1.49 Å. At a charge of +2, with one unpaired electron and 76% of the atoms' spin on two O, it has 5 O at 1.84 to 2.17 Å, where Hf had 7 O at 2.04 to 2.25 Å (of which 2 O are now 2.76 to 2.84 Å away), and lies 0.9 Å off the site, and one O atom has moved 1.4 Å off its site, and two O have formed a bond of 1.33 Å.", "At a charge of +3 it or the atoms near it can rearrange, but the best such structure that was found misses being stable by 0.27 eV where it comes nearest: it has 4 O at 1.79 to 1.91 Å, where Hf had 7 O at 2.04 to 2.25 Å (of which 3 O are now 2.31 to 3.05 Å away), and lies 0.9 Å off the site, and one O atom has moved 1.6 Å off its site, and two O have formed a bond of 1.47 Å.", "At a charge of −1 the defect can capture an electron from the conduction-band bottom, which frees 3.78 eV. The atoms then move, by 7.9 amu^½ Å in mass-weighted distance, and give 0.98 eV to phonons, so the emission peaks at 2.79 eV. Of that relaxation, 0.32 eV is the correction for the cell's size, mostly for the ions' polarisation beyond it. The motion and its forces are only those within the cell. Any error in HSE06's gap passes into these energies. So this capture's relaxation probably includes a step from one well to another, which one pair of parabolas doesn't describe, and no phonon energy, Huang–Rhys factor, barrier or width is given. This isn't the light of a transition within Cu's own d or f shells, which wasn't calculated. In our tests of an earlier version of this method in GaN, emission peaks were 0.15 to 0.9 eV too low, or 4 to 26% of its gap.", "At a charge of −1 at least one starting structure didn't settle, or moved atoms too far out for this cell, and is left out. Where Cu has a partly filled d or f shell, its levels are less sure, since r²SCAN misplaces such a shell. The spin isn't settled, since in the first supercell, with no unpaired electrons the charge of −1 lies only about 0.10 eV higher than with two.", "At a charge of +2 the last hole lies on the host, is repelled by the defect, and is bound by less than the valence-band top moves from r²SCAN to HSE06, so that charge isn't counted. Whether a charge more positive than +1 is stable isn't known, since that turns on an energy that this method can't give.", "These numbers aren't settled, and are only for information. With the Fermi level at the valence-band top, the formation energy came out at 2.30 eV at a charge of +3 and 2.03 eV at +2. Counted from the valence-band top, the runs put the level (+2/+1) at 0.38 eV.", "O₂ is taken as no richer than at 1000 K and 1 bar, and all else is at 0 K. With the Fermi level less than 2.47 eV below the conduction-band bottom its energy is below zero, so it would form until it had pushed the Fermi level back.", "HSE06 often makes so wide a gap too narrow, by a few tenths of an eV or, in the widest, by over 2 eV, so levels may lie further from one edge or both than is given, and one just inside the true gap may be missed. The edges' error also passes into the formation energies of charged states, and of those with a shallow or localised carrier.", "The chemical potentials rest on energies at 0 K in r²SCAN, by our DFT code, of the elements, the host and any competing phases, each relaxed within its symmetry and searched for lower magnetic states in small cells. Those phases were picked from lists of known and predicted crystals by earlier calculations and learned potentials' estimates, so one may have been missed. Unmeasured cells that seem to be only the host with a little of the guest weren't counted."], "on HSE06": ["Our DFT code then relaxed the perfect cell and 17 of the defect's structures in HSE06, on the same lattice. The perfect cell's atoms hardly moved. The valence-band top and the gap of 5.72 eV are HSE06's by our DFT code for the crystal's own cell, whose atoms were relaxed likewise, but on a k-mesh and with its symmetry kept. That widened the gap by 0.04 eV.", "A charge of +2 isn't counted, since in r²SCAN the last carrier at +2 lies on the host, and is repelled by the defect.", "At each structure's end our DFT code searched for a lower electronic state, with the net spin free. The atoms were held in that search, so it can miss a state that is lower only once they have moved. For the states that count it found none more than 0.03 eV lower.", "At a charge of +1 the defect was also relaxed from the structure and spin that it has in DD-RSH-CAM, which gave no clearly lower state that it holds tightly. At a charge of 0 the defect was also relaxed from the structure and spin that it has in DD-RSH-CAM, which gave a lower state than it had until then. At a charge of −3 the defect was also relaxed from the structure and spin that it has in DD-RSH-CAM, which gave no clearly lower state that it holds tightly. Last, this hybrid relaxed the defect straight from each supplied structure. At +2, +1 and 0 that gave the state that counts, whose gain on relaxing is from there.", "With r²SCAN, VASP also relaxed the states that are stable or nearly so in a larger supercell, of 144 atoms whose images lie 12.4 Å apart, and corrected them likewise. That changed their energies by +0.24 eV at +3, +0.05 eV at +2, +0.05 eV at +1, +0.01 eV at 0, +0.03 eV at −1, +0.03 eV at −2 and +0.07 eV at −3. HSE06 wasn't run in that cell, and its energies at those charges are given the same changes. Any other charge takes the change of the nearest one that was repeated.", "As the Fermi level rises through the gap, the defect's charge seems to go from +2 to +1, then −1, then −2, then −3. (+2/+1) isn't settled, and came out 0.49 eV above the valence-band top and 5.24 eV below the conduction-band bottom. (+1/−1) lies 1.26 eV above the valence-band top and 4.46 eV below the conduction-band bottom. It takes more than one electron at once (negative U), and there the charge 0 lies 0.24 eV higher. (−1/−2) lies 1.51 eV above the valence-band top and 4.21 eV below the conduction-band bottom. (−2/−3) lies 4.41 eV above the valence-band top and 1.32 eV below the conduction-band bottom.", "Counting from the valence-band top, the study from r²SCAN's energies, in HSE06's gap of 5.68 eV on r²SCAN's structure, has (+2/+1) at 0.38 eV; (+1/−1) at 1.06 eV; (−1/−2) at 1.91 eV; (−2/−3) at 4.06 eV. Not all of that study's levels are settled.", "At a charge of −3, it has 3 O at 1.93 to 1.97 Å, where Hf had 7 O at 2.04 to 2.24 Å (of which 4 O are now 2.53 to 3.25 Å away), and lies 0.9 Å off the site. At a charge of −2, with one unpaired electron and 74% of the atoms' spin on one Cu, it has 4 O at 1.89 to 2.11 Å, where Hf had 7 O at 2.04 to 2.24 Å (of which 3 O are now 2.80 to 2.97 Å away), and lies 0.7 Å off the site. At a charge of −1, with two unpaired electrons and 52% of the atoms' spin on one Cu, it has 6 O at 1.92 to 2.24 Å, where Hf had 7 O at 2.04 to 2.24 Å (of which 1 O is now 2.76 Å away), and lies 0.3 Å off the site. At a charge of +1, it has 4 O at 1.79 to 1.88 Å, where Hf had 7 O at 2.04 to 2.24 Å (of which 3 O are now 2.92 to 3.64 Å away), and lies 0.8 Å off the site, and one O atom has moved 1.0 Å away from the defect's site, and two O have formed a bond of 1.46 Å. At a charge of +2, with one unpaired electron and 88% of the atoms' spin on two O, it has 5 O at 1.81 to 2.22 Å, where Hf had 7 O at 2.04 to 2.24 Å (of which 2 O are now 2.76 to 2.85 Å away), and lies 0.9 Å off the site, and one O atom has moved 1.4 Å off its site, and two O have formed a bond of 1.31 Å.", "At a charge of +3 it can rearrange, but the best such structure that was found misses being stable by 0.03 eV where it comes nearest: it has 4 O at 1.76 to 1.86 Å, where Hf had 7 O at 2.04 to 2.24 Å (of which 3 O are now 2.38 to 3.08 Å away), and lies 0.9 Å off the site, and one O atom has moved 1.6 Å off its site, and two O have formed a bond of 1.41 Å.", "The defect's own relaxation in HSE06 gained 0.18 eV at +3, 0.08 eV at +2, 0.05 eV at +1, 0.13 eV at 0, 0.04 eV at −1, 0.01 eV at −2 and 0.02 eV at −3.", "At a charge of −1 the defect can capture an electron from the conduction-band bottom, which frees 4.21 eV. The atoms then move, by 7.8 amu^½ Å in mass-weighted distance, and give 1.11 eV to phonons, so the emission peaks at 3.11 eV. Of that relaxation, 0.34 eV is the correction for the cell's size, mostly for the ions' polarisation beyond it. The motion and its forces are only those within the cell. Any error in HSE06's gap passes into these energies. So this capture's relaxation probably includes a step from one well to another, which one pair of parabolas doesn't describe, and no phonon energy, Huang–Rhys factor, barrier or width is given. This isn't the light of a transition within Cu's own d or f shells, which wasn't calculated. This hybrid's light, as it's calculated here, wasn't checked against measurement.", "At a charge of −1 at least one starting structure didn't settle, or moved atoms too far out for this cell, and is left out. Where Cu has a partly filled d or f shell, its levels are less sure, since its starting structures and spins come mostly from semilocal functionals, and a hybrid too can misplace such a shell.", "HSE06 often makes so wide a gap too narrow, by a few tenths of an eV or, in the widest, by over 2 eV, so levels may lie further from one edge or both than is given, and one just inside the true gap may be missed.", "The search can miss holes that are trapped on separate anions, and the hybrid was given a further start for them only where its notes say so, on one choice of atoms. So a state with several holes may lie lower than any here, by some tenths of an eV or more, which would move or add levels on the valence band's side."], "on DD-RSH-CAM": ["Our DFT code then relaxed the perfect cell and 16 of the defect's structures in DD-RSH-CAM, on the same lattice. The perfect cell's atoms moved by up to 0.02 Å, which gained 0.04 eV, and the defect's structures were given the same moves beforehand. The valence-band top and the gap of 6.84 eV are DD-RSH-CAM's by our DFT code for the crystal's own cell, whose atoms were relaxed likewise, but on a k-mesh and with its symmetry kept. That widened the gap by 0.09 eV. DD-RSH-CAM's share of exact exchange falls from 100% at short range to 22% at long range, which is the inverse of the crystal's electronic permittivity, and is half way between at 0.3 Å. Where a band edge is made of d levels whose shell isn't full, DD-RSH-CAM's gap can be far too wide: by 1 to 3 eV in the monoxides from MnO to NiO (Liu et al., 2020, J. Phys.: Condens. Matter 32, 015502). In our tests it is 0.7 eV too wide in TiO₂, whose shell is empty, and in LiCoO₂, whose cobalt has no moment, it is 6.5 eV where HSE06 gives 4.2.", "A charge of +3 isn't counted, since in r²SCAN the last carrier at +2 lies on the host, and is repelled by the defect.", "At each structure's end our DFT code searched for a lower electronic state, with the net spin free. The atoms were held in that search, so it can miss a state that is lower only once they have moved. At a charge of 0 the state that counts is that search's, with three unpaired electrons, and lies 0.05 eV below the state with one unpaired electron from which the search began, which is part of its gain on relaxing.", "At a charge of +1 the defect was also relaxed from the structure and spin that it has in HSE06, which gave no clearly lower state that it holds tightly. At a charge of −3 the defect was also relaxed from the structure and spin that it has in HSE06, which gave no clearly lower state that it holds tightly. Last, this hybrid relaxed the defect straight from each supplied structure. At +2, +1 and 0 that gave the state that counts, whose gain on relaxing is from there.", "With r²SCAN, VASP also relaxed the states that are stable or nearly so in a larger supercell, of 144 atoms whose images lie 12.4 Å apart, and corrected them likewise. That changed their energies by +0.24 eV at +3, +0.05 eV at +2, +0.05 eV at +1, +0.01 eV at 0, +0.03 eV at −1, +0.03 eV at −2 and +0.07 eV at −3. DD-RSH-CAM wasn't run in that cell, and its energies at those charges are given the same changes. Any other charge takes the change of the nearest one that was repeated. But the hybrid's state takes +0.02 eV at +1 instead, which is r²SCAN's change for another of its structures or spins.", "As the Fermi level rises through the gap, the defect's charge seems to go from +3 to +1, then −2, then −3. (+3/+1) isn't settled, and came out 0.53 eV above the valence-band top and 6.31 eV below the conduction-band bottom. It takes more than one electron at once, but there the charge +2 lies 0.07 eV higher, so near that a negative U isn't shown. (+1/−2) lies 2.04 eV above the valence-band top and 4.80 eV below the conduction-band bottom. It takes more than one electron at once (negative U), and there the charge 0 lies 0.33 eV higher and −1 lies 0.23 eV higher. (−2/−3) lies 5.88 eV above the valence-band top and 0.96 eV below the conduction-band bottom.", "Counting from the valence-band top, the study from r²SCAN's energies, in HSE06's gap of 5.7 eV, has (+2/+1) at 0.38 eV; (+1/−1) at 1.06 eV; (−1/−2) at 1.91 eV; (−2/−3) at 4.06 eV. That puts (+2/+1) 5.31 eV, (+1/−1) 4.62 eV, (−1/−2) 3.78 eV and (−2/−3) 1.62 eV below HSE06's conduction-band bottom. Not all of that study's levels are settled.", "At a charge of −3, it has 5 O at 2.06 to 2.48 Å, where Hf had 7 O at 2.04 to 2.25 Å (of which 2 O are now 2.52 to 2.62 Å away), and lies 0.3 Å off the site. At a charge of −2, with one unpaired electron and 85% of the atoms' spin on one Cu, it has 4 O at 1.90 to 2.12 Å, where Hf had 7 O at 2.04 to 2.25 Å (of which 3 O are now 2.75 to 2.92 Å away), and lies 0.6 Å off the site. At a charge of +1, with two unpaired electrons and 73% of the atoms' spin on one Cu and one O, it has 5 O at 1.94 to 2.14 Å, where Hf had 7 O at 2.04 to 2.25 Å (of which 2 O are now 2.68 Å away), and lies 0.8 Å off the site, and one O atom has moved 1.4 Å off its site, and two O have formed a bond of 1.29 Å. At a charge of +3, it has 4 O at 1.75 to 1.86 Å, where Hf had 7 O at 2.04 to 2.25 Å (of which 3 O are now 2.38 to 3.11 Å away), and lies 0.9 Å off the site, and one O atom has moved 1.6 Å off its site, and two O have formed a bond of 1.40 Å.", "The defect's own relaxation in DD-RSH-CAM gained 0.32 eV at +3, 0.10 eV at +2, 0.39 eV at +1, 0.74 eV at 0, 0.10 eV at −1, 0.04 eV at −2 and 0.17 eV at −3.", "The following capture's numbers are only for information, and aren't settled, since one of its two states isn't counted as stable. At a charge of +1 the defect can capture an electron from the conduction-band bottom, which frees 4.47 eV. Its luminescence isn't settled, since with the atoms held the charge of 0 didn't stay on the defect, so these numbers are only for information. The atoms then move, by 11.7 amu^½ Å in mass-weighted distance, and give 4.41 eV to phonons, so the emission peaks at 0.06 eV. Of that relaxation, 0.22 eV is the correction for the cell's size, mostly for the ions' polarisation beyond it. The motion and its forces are only those within the cell. Any error in DD-RSH-CAM's gap passes into these energies. So this capture's relaxation may include a step from one well to another, which one pair of parabolas doesn't describe, and no phonon energy, Huang–Rhys factor, barrier or width is given. This capture is at the level (+1/0), 2.37 eV above the valence-band top and 4.47 eV below the conduction-band bottom. That isn't among the levels above, since the state at a charge of 0 misses being stable by 0.33 eV where it comes nearest. In that state, with three unpaired electrons and 86% of the atoms' spin on two O and one Cu, it has 4 O at 1.91 to 2.07 Å, where Hf had 7 O at 2.04 to 2.25 Å (of which 3 O are now 2.70 to 2.84 Å away), and lies 0.6 Å off the site.", "At a charge of −1 at least one starting structure didn't settle, or moved atoms too far out for this cell, and is left out. Where Cu has a partly filled d or f shell, its levels are less sure, since its starting structures and spins come mostly from semilocal functionals, and a hybrid too can misplace such a shell.", "The search can miss holes that are trapped on separate anions, and the hybrid was given a further start for them only where its notes say so, on one choice of atoms. So a state with several holes may lie lower than any here, by some tenths of an eV or more, which would move or add levels on the valence band's side.", "No charge more positive than +3 was calculated, though it may reach one, so a level may be missing, and the formation energy too high."]}, "run_times": ["HSE06 single point, with a search for lower states, in our DFT code (72 atoms): 380 s on 8 vCPUs (AMD EPYC).", "HSE06 relaxation, with a search for lower states, in our DFT code (72 atoms): 234 s on 8 vCPUs (AMD EPYC).", "HSE06 band edges of the host in our DFT code (12 atoms): 18 s on 16 vCPUs (AMD EPYC).", "HSE06 relaxation of the host's own cell in our DFT code (12 atoms): 77 s on 8 vCPUs (AMD EPYC).", "HSE06 band edges of the host in our DFT code (12 atoms): 34 s on 8 vCPUs (AMD EPYC).", "HSE06 relaxation, with a search for lower states, in our DFT code, 10 runs (72 atoms): 24 to 47 s each on one H200.", "HSE06 relaxation, with a search for lower states, in our DFT code, 7 runs (72 atoms): 22 to 59 s each on one H100.", "DD-RSH-CAM single point, with a search for lower states, in our DFT code (72 atoms): 658 s on 8 vCPUs (AMD EPYC).", "DD-RSH-CAM relaxation, with a search for lower states, in our DFT code (72 atoms): 457 s on 8 vCPUs (AMD EPYC).", "DD-RSH-CAM band edges of the host in our DFT code (12 atoms): 44 s on 16 vCPUs (AMD EPYC).", "DD-RSH-CAM relaxation of the host's own cell in our DFT code (12 atoms): 110 s on 8 vCPUs (AMD EPYC).", "DD-RSH-CAM band edges of the host in our DFT code (12 atoms): 155 s on 8 vCPUs (Intel Xeon).", "DD-RSH-CAM relaxation, with a search for lower states, in our DFT code, 10 runs (72 atoms): 36 to 119 s each on one H200.", "DD-RSH-CAM relaxation, with a search for lower states, in our DFT code, 6 runs (72 atoms): 34 to 164 s each on one H100.", "HSE06 single point, with a search for lower states, in our DFT code (72 atoms): 29 s on one H200.", "DD-RSH-CAM single point, with a search for lower states, in our DFT code (72 atoms): 56 s on one H100.", "HSE06 single point of a reference in our DFT code, 2 runs (1 to 2 atoms): 38 to 61 s each on 8 vCPUs (AMD EPYC).", "r²SCAN single point, with a search for lower states, in our DFT code, 6 runs (72 atoms): 57 to 210 s each on 8 vCPUs (AMD EPYC, AMD EPYC 9755).", "r²SCAN single point of a reference in our DFT code, 2 runs (1 to 2 atoms): 4 to 7 s each on 8 vCPUs (AMD EPYC).", "G₀W₀ of the host in our DFT code (12 atoms): 7 s on 32 vCPUs (AMD EPYC).", "G₀W₀ of a doped supercell in our DFT code, 2 runs (72 atoms): 147 to 242 s each on 16 vCPUs (AMD EPYC 9755, Intel Xeon)."]}